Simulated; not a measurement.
{"material": "amorphous SiO₂/largely crystalline HfO₂ with an oxide layer of 50% Be and 50% Ti", "family": "dipole layers between amorphous silica and largely crystalline hafnia", "design": {"dopant": "Ti", "codopant": "Be", "share": 50}, "added_cations_1e14_per_cm2": {"Be": 3.63, "Ti": 3.63}, "method": "Learned potentials made this structure. NEP89 quenched the two films, and PET-MAD relaxed them, and then, with every mass set to 25 u, melted the middle of the stack at 5000 K, held it at 3200 K for 4.5 ps, cooled it to 1400 K in 9 ps and then to 100 K, and relaxed it. r²SCAN at 500 eV (PAW, Γ point, dipole correction) then relaxed it for up to 12 steps, towards 0.12 eV/Å. Atoms tagged 0 stayed where the potentials put them, and those tagged 2 moved as one body. The undoped stacks' and crystalline oxides' values were calculated beforehand in the DFT code, with the same PAW files. A threshold shift is the vacuum step of a blank, which is the same stack with a layer of HfO₂, less this stack's.", "check_against_measurements": "This method missed its check: for six elements, differences between mean shifts were 0.32 V off, where 0.25 was allowed and predicting no change gives 0.44. That supports a large change's direction, and not its size. The other quantities are unchecked. No measured shift was compared for Be. Measured with Ti alone, in other stacks: about +0.25 V for 1 nm of its oxide (Maeng et al., Applied Physics Letters 96, 082905, 2010).", "limits": "There is no silicon channel, gate metal or fixed charge, and the layer was put at the interface by hand. The potentials have no explicit long-range electrostatics. PET-MAD's energies favour large dipoles more than r²SCAN's do, so it probably exaggerates differences between layers. The slab's free faces can set its gap. The melt's height is fixed by an assumed volume for each oxide, which the added thickness mostly repeats.", "note": "This is one small glass. Its step scatters from glass to glass by 0.6 to 1.2 V, depending on the layer, so only the mean of many is a prediction. A state's shares are as the DFT code divides it among the atoms, and another division would give other shares.", "zero_of_the_shifts": "The blank only adds HfO₂ to HfO₂, which should shift nothing, yet its vacuum step lies 0.26 ± 0.05 V from that of the stack with no layer, for an unknown cause. So the zero of these shifts is unsure by about that much, and those from the blank were mostly more negative than the measured ones.", "threshold_shift_of_all_cells_V": {"mean": 0.081, "standard_error": 0.068, "cells": 128, "mean_from_the_stack_with_no_layer": 0.345}, "r2SCAN": {"vacuum_step_hafnia_less_silica_eV": -2.418, "slab_gap_eV": 2.96, "highest_filled_state_shares": {"O": 0.94, "Si": 0.04, "Hf": 0.0, "Be": 0.01, "Ti": 0.01}, "lowest_empty_state_shares": {"O": 0.21, "Si": 0.01, "Hf": 0.02, "Be": 0.0, "Ti": 0.76}, "threshold_shift_V": 0.825, "largest_force_left_eV_per_angstrom": 0.065, "dopants": {"Be": {"effective_coordination_number": 3.58, "oxygen_bond_angstrom": 1.654, "share_of_its_oxygens_on_Si": 0.21, "share_of_its_oxygens_on_Hf": 0.79}, "Ti": {"effective_coordination_number": 3.85, "oxygen_bond_angstrom": 1.847, "share_of_its_oxygens_on_Si": 0.46, "share_of_its_oxygens_on_Hf": 0.38}}, "Si_O_Si_bridges": 41, "oxygens_on_one_Si": 14, "O_O_bonds": 0}, "structure_from_the_learned_potentials": {"cell_angstrom": [10.5, 10.5, 28.0], "elements": "O O O Si O O Si O O Si Si Si O O Si Si O Si O Si O Si Si Si O O Si O Si O O O Si Si O O Si O O Si O O Si O O O O O O O O O O Si O Si Si O O Si O O O O O O O O Si O O O O O O O Hf Hf Hf Hf Hf Hf O Hf O Hf O O O O Hf O Hf O O O Hf O O Hf O O O O O O Hf Hf O O O O Hf Hf O O O O O O O O O O Hf O O O O O Hf Hf Hf Hf O Hf O Hf O O O O O Hf O Be O O O Ti Be Ti Ti Ti O Be O O O O O O Be O", "tags": "10010000100000111011110111110010001010000100001011110011000110000111010121122221211111121222112222112211111121212121211121222121221122221212122111111111111111111111", "positions_angstrom": [[9.833, 1.624, 13.276], [1.394, 6.51, 7.292], [8.62, 4.161, 5.035], [0.51, 6.831, 10.917], [8.257, 10.079, 8.575], [5.277, 7.773, 5.507], [3.845, 8.242, 6.075], [9.301, 0.424, 6.473], [5.626, 8.696, 9.563], [4.896, 7.31, 8.785], [1.675, 0.043, 8.661], [8.517, 4.153, 8.163], [9.757, 8.275, 7.206], [2.667, 0.768, 7.624], [7.19, 9.27, 9.76], [6.907, 1.742, 10.921], [7.096, 0.108, 10.741], [6.628, 7.547, 6.361], [4.407, 6.132, 9.719], [0.373, 1.366, 14.492], [4.01, 1.982, 9.709], [5.573, 2.499, 13.675], [4.367, 3.67, 6.078], [4.191, 9.067, 12.391], [0.839, 10.319, 14.596], [9.69, 5.913, 11.302], [8.186, 6.237, 10.668], [0.69, 7.557, 12.341], [2.022, 5.938, 5.91], [6.277, 7.185, 7.928], [7.927, 7.837, 10.292], [3.202, 4.806, 5.943], [3.911, 0.792, 6.613], [8.727, 9.536, 7.124], [5.805, 2.149, 12.063], [3.847, 7.892, 7.679], [2.149, 9.338, 14.627], [3.892, 2.138, 5.655], [4.679, 3.568, 7.667], [0.535, 7.675, 8.013], [0.061, 2.708, 6.204], [7.235, 5.826, 11.954], [7.195, 4.681, 5.705], [7.486, 8.92, 6.293], [1.434, 8.998, 8.257], [0.747, 5.16, 5.193], [10.069, 1.642, 15.861], [3.81, 9.864, 5.832], [10.484, 7.362, 9.487], [8.154, 5.122, 9.449], [5.469, 9.122, 13.308], [2.888, 1.927, 12.018], [7.202, 4.192, 7.243], [10.064, 4.243, 5.855], [10.165, 1.911, 18.696], [3.468, 6.182, 11.08], [5.148, 2.332, 8.596], [7.341, 6.294, 5.644], [0.371, 0.977, 8.459], [3.378, 0.98, 10.815], [2.094, 0.207, 10.183], [2.702, 7.331, 5.32], [9.688, 4.899, 7.306], [8.979, 2.593, 8.28], [5.714, 4.137, 5.227], [1.945, 6.219, 10.518], [3.534, 4.77, 11.854], [6.488, 2.436, 9.486], [9.943, 1.676, 7.328], [3.927, 7.544, 11.81], [5.21, 1.019, 7.609], [4.304, 10.257, 11.283], [10.029, 0.839, 22.965], [7.889, 6.867, 17.635], [6.446, 9.455, 19.156], [1.28, 3.232, 20.949], [3.032, 4.65, 21.43], [1.28, 1.987, 22.537], [8.285, 7.232, 22.54], [0.163, 6.377, 13.892], [6.532, 4.651, 21.43], [8.251, 2.832, 18.895], [5.07, 1.032, 17.731], [9.929, 5.515, 17.687], [3.033, 4.442, 19.319], [3.187, 0.397, 17.474], [6.558, 4.414, 19.26], [8.291, 8.481, 20.958], [7.919, 1.035, 17.813], [1.281, 5.76, 21.15], [10.032, 9.896, 21.443], [1.283, 8.482, 20.957], [1.384, 2.993, 18.782], [9.898, 9.705, 19.33], [10.035, 8.528, 22.919], [3.031, 8.53, 22.913], [8.281, 1.985, 22.535], [3.029, 3.282, 22.905], [1.557, 2.453, 14.293], [6.521, 5.381, 17.413], [10.03, 3.281, 22.91], [4.78, 0.512, 21.146], [10.113, 7.189, 18.874], [8.266, 4.24, 17.329], [5.031, 6.981, 18.336], [1.989, 7.241, 17.677], [3.44, 5.848, 17.922], [2.641, 3.75, 15.468], [4.783, 5.764, 21.142], [0.103, 6.284, 15.97], [6.528, 3.281, 22.901], [3.007, 1.772, 19.245], [3.029, 9.898, 21.439], [8.363, 8.432, 18.824], [3.036, 6.087, 22.958], [6.497, 1.873, 19.494], [8.283, 0.508, 21.151], [10.004, 4.335, 19.363], [1.203, 10.198, 17.656], [3.165, 9.827, 15.809], [3.03, 0.842, 22.961], [1.618, 4.898, 13.935], [1.279, 0.51, 21.152], [4.778, 3.238, 20.946], [6.53, 9.899, 21.438], [8.941, 9.044, 16.949], [6.532, 6.088, 22.957], [4.104, 3.199, 14.18], [8.287, 3.232, 20.949], [8.283, 5.761, 21.146], [9.758, 0.407, 17.319], [4.777, 2.777, 18.904], [4.779, 1.988, 22.531], [4.784, 7.234, 22.536], [10.032, 6.086, 22.962], [10.032, 4.647, 21.434], [1.14, 4.389, 17.353], [1.283, 7.233, 22.541], [4.771, 4.245, 17.312], [6.534, 8.53, 22.91], [3.295, 9.336, 19.104], [4.782, 8.486, 20.954], [6.528, 0.841, 22.959], [1.208, 8.615, 18.863], [6.779, 6.105, 15.462], [6.474, 0.617, 18.434], [2.488, 2.265, 16.896], [0.702, 3.531, 11.696], [1.596, 7.82, 14.888], [7.494, 5.366, 13.731], [4.884, 8.502, 19.262], [2.325, 3.547, 12.558], [7.87, 7.827, 15.67], [9.579, 3.154, 12.383], [6.622, 3.784, 13.919], [6.003, 10.094, 14.343], [2.834, 9.446, 13.196], [2.971, 5.722, 16.004], [9.229, 4.629, 13.62], [8.714, 7.147, 14.164], [5.85, 1.138, 14.461], [6.853, 9.139, 15.345], [1.704, 6.824, 16.097], [8.283, 2.546, 11.298]]}, "structure_after_r2SCAN": {"cell_angstrom": [10.5, 10.5, 28.0], "elements": "O O O Si O O Si O O Si Si Si O O Si Si O Si O Si O Si Si Si O O Si O Si O O O Si Si O O Si O O Si O O Si O O O O O O O O O O Si O Si Si O O Si O O O O O O O O Si O O O O O O O Hf Hf Hf Hf Hf Hf O Hf O Hf O O O O Hf O Hf O O O Hf O O Hf O O O O O O Hf Hf O O O O Hf Hf O O O O O O O O O O Hf O O O O O Hf Hf Hf Hf O Hf O Hf O O O O O Hf O Be O O O Ti Be Ti Ti Ti O Be O O O O O O Be O", "tags": "10010000100000111011110111110010001010000100001011110011000110000111010121122221211111121222112222112211111121212121211121222121221122221212122111111111111111111111", "positions_angstrom": [[10.06, 1.385, 13.2], [1.394, 6.51, 7.292], [8.62, 4.161, 5.035], [0.58, 6.724, 10.881], [8.257, 10.079, 8.575], [5.277, 7.773, 5.507], [3.845, 8.242, 6.075], [9.301, 0.424, 6.473], [5.644, 8.656, 9.59], [4.896, 7.31, 8.785], [1.675, 0.043, 8.661], [8.517, 4.153, 8.163], [9.757, 8.275, 7.206], [2.667, 0.768, 7.624], [7.219, 9.216, 9.756], [6.98, 1.66, 10.875], [7.151, 0.031, 10.754], [6.628, 7.547, 6.361], [4.444, 6.074, 9.658], [0.56, 1.192, 14.461], [4.022, 1.973, 9.717], [5.815, 2.276, 13.674], [4.367, 3.67, 6.078], [4.234, 8.981, 12.321], [1.022, 10.142, 14.786], [9.744, 5.857, 11.262], [8.229, 6.186, 10.682], [0.875, 7.365, 12.332], [2.022, 5.938, 5.91], [6.277, 7.185, 7.928], [7.949, 7.782, 10.308], [3.202, 4.806, 5.943], [3.911, 0.792, 6.613], [8.727, 9.536, 7.124], [5.914, 2.046, 12.048], [3.847, 7.892, 7.679], [2.361, 9.16, 14.627], [3.892, 2.138, 5.655], [4.679, 3.568, 7.667], [0.535, 7.675, 8.013], [0.061, 2.708, 6.204], [7.343, 5.734, 12.01], [7.195, 4.681, 5.705], [7.486, 8.92, 6.293], [1.434, 8.998, 8.257], [0.747, 5.16, 5.193], [10.244, 1.524, 15.812], [3.81, 9.864, 5.832], [10.538, 7.358, 9.506], [8.147, 5.084, 9.466], [5.515, 8.96, 13.24], [2.999, 1.827, 12.057], [7.202, 4.192, 7.243], [10.064, 4.243, 5.855], [10.621, 1.579, 18.577], [3.498, 6.091, 11.001], [5.148, 2.332, 8.596], [7.341, 6.294, 5.644], [0.371, 0.977, 8.459], [3.425, 0.926, 10.8], [2.112, 0.196, 10.183], [2.702, 7.331, 5.32], [9.688, 4.899, 7.306], [8.979, 2.593, 8.28], [5.714, 4.137, 5.227], [1.974, 6.046, 10.436], [3.64, 4.688, 11.786], [6.507, 2.385, 9.478], [9.943, 1.676, 7.328], [3.897, 7.476, 11.723], [5.21, 1.019, 7.609], [4.35, 10.19, 11.236], [10.476, 0.466, 22.896], [8.261, 6.583, 17.623], [6.875, 9.129, 19.098], [1.726, 2.859, 20.88], [3.479, 4.276, 21.361], [1.726, 1.614, 22.468], [8.732, 6.858, 22.471], [0.405, 6.174, 13.874], [6.978, 4.278, 21.36], [8.703, 2.485, 18.814], [5.505, 0.709, 17.658], [10.344, 5.218, 17.638], [3.464, 4.124, 19.249], [3.606, 0.102, 17.414], [6.987, 4.059, 19.205], [8.738, 8.108, 20.888], [8.382, 0.664, 17.787], [1.728, 5.387, 21.08], [10.479, 9.523, 21.374], [1.73, 8.108, 20.888], [1.825, 2.674, 18.706], [10.345, 9.382, 19.263], [10.482, 8.155, 22.85], [3.478, 8.157, 22.844], [8.728, 1.612, 22.466], [3.476, 2.909, 22.836], [1.754, 2.253, 14.257], [6.946, 5.069, 17.376], [10.477, 2.908, 22.841], [5.227, 0.138, 21.077], [10.528, 6.888, 18.797], [8.688, 3.946, 17.281], [5.399, 6.672, 18.293], [2.398, 6.925, 17.602], [3.837, 5.515, 17.81], [2.89, 3.471, 15.419], [5.23, 5.391, 21.073], [0.482, 5.984, 15.925], [6.975, 2.908, 22.832], [3.453, 1.453, 19.166], [3.476, 9.525, 21.37], [8.791, 8.163, 18.748], [3.483, 5.714, 22.889], [6.941, 1.536, 19.422], [8.73, 0.135, 21.082], [10.455, 3.99, 19.288], [1.627, 9.882, 17.602], [3.493, 9.603, 15.712], [3.477, 0.468, 22.892], [1.837, 4.673, 13.881], [1.725, 0.136, 21.083], [5.225, 2.864, 20.877], [6.977, 9.526, 21.369], [9.296, 8.764, 16.842], [6.979, 5.714, 22.888], [4.395, 2.951, 14.237], [8.733, 2.859, 20.88], [8.73, 5.388, 21.077], [10.216, 0.107, 17.157], [5.233, 2.458, 18.832], [5.226, 1.614, 22.462], [5.231, 6.861, 22.467], [10.478, 5.713, 22.893], [10.479, 4.274, 21.365], [1.597, 4.115, 17.296], [1.729, 6.86, 22.472], [5.199, 3.953, 17.271], [6.98, 8.156, 22.841], [3.721, 9.0, 19.049], [5.229, 8.113, 20.885], [6.975, 0.468, 22.89], [1.64, 8.296, 18.796], [7.094, 5.853, 15.452], [6.912, 0.286, 18.372], [2.839, 1.946, 16.84], [0.789, 3.424, 11.59], [1.877, 7.62, 14.874], [7.709, 5.136, 13.713], [5.286, 8.137, 19.194], [2.401, 3.477, 12.439], [8.135, 7.612, 15.634], [9.719, 2.936, 12.341], [6.899, 3.538, 13.916], [6.198, 9.853, 14.253], [2.882, 9.386, 13.142], [3.349, 5.448, 15.885], [9.456, 4.433, 13.556], [9.006, 6.955, 14.169], [6.159, 0.896, 14.398], [7.081, 8.881, 15.235], [2.093, 6.539, 16.012], [8.386, 2.421, 11.263]]}, "run_times": ["melt and quench of 2 cells with the learned potential PET-MAD, 64 runs (164 atoms): 2,217 to 6,527 s each on 4 vCPUs (AMD EPYC, Intel Xeon).", "r²SCAN relaxation, 128 runs (164 atoms): 104 to 839 s each on 16 vCPUs (AMD EPYC, Intel Xeon).", "HSE06 single point, 4 runs (164 atoms): 380 to 562 s each on 16 vCPUs (AMD EPYC)."]}